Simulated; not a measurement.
{"subject": "rutile GeO₂ with Mo on 4.17% of the Ge sites (1.5×10²¹ cm⁻³)", "series": ["Dopants on 4.17% of the Ge sites of rutile GeO₂ (1.5×10²¹ cm⁻³)", "Mo on Ge in rutile GeO₂"], "host": {"name": "rutile GeO₂", "space_group": "P4_2/mnm", "conventional_vectors_ang": {"a": [4.412, 0.0, 0.0], "b": [0.0, 4.412, 0.0], "c": [0.0, 0.0, 2.87]}, "about": "Its lattice was relaxed beforehand in our DFT code, with r²SCAN.", "conduction_edge_at": "Γ", "valence_edge_at": "Γ"}, "cell": {"about": "One neutral dopant in a periodic cell with the undoped lattice, so the dopants form an ordered array, all of them substitutional, with no pairs, clusters or compensating defects. It doesn't show whether so much can be dissolved, or how much of it would be active in a real sample. In particular, one neutral dopant can't form a negative DX centre by taking another's electron.", "formula": "Ge23O48Mo", "nearest_dopants_apart_ang": 8.8, "vectors_ang": [[0.0, 8.823, 0.0], [-8.823, 0.0, 0.0], [4.412, 4.412, 8.61]]}, "structure": {"method": "r²SCAN in VASP 6.6.1 (our patched build), on a k-mesh of 3×3×3, through Γ, with our own optimiser. PBEsol first relaxed 6 starts with no symmetry in a cell of 72 atoms: the dopant on its site, with its neighbours moved out or in, with a bond broken in either of two ways, and shaken. r²SCAN then relaxed the lowest few there, each with the symmetry that it nearly had, and the best once more with no symmetry and a bond stretched. That search was repeated in a cell of 48 atoms, where free electrons cost more, and its best form, if new, was tried too. A form with less symmetry is taken only if it's lower by about 0.03 eV. In r²SCAN, a dopant whose valence differs from the replaced atom's began with a moment, and unless one is given lost it, or was lower without it. A hybrid's own relaxation, which wasn't run, might trap a carrier that this leaves free.", "known_error": "The search can miss a lower form for a dopant with two or more spare electrons. ", "site": "Ge site, beside 6 O", "point_group": "mmm", "keeps_the_site's_symmetry": true, "dopant's_move_ang": 0.0, "bonds_ang": ["O 1.968", "O 1.968", "O 1.991", "O 1.991", "O 1.991", "O 1.991"], "moment_bohr_magnetons": 2.0, "the_replaced_atom's_bonds_ang": ["O 1.878", "O 1.878", "O 1.878", "O 1.878", "O 1.908", "O 1.908"], "atoms_near_the_dopant_ang": ["Mo 0.000 0.000 0.000", "O 1.392 1.392 0.000", "O -1.392 -1.392 0.000", "O -0.889 0.889 1.544", "O -0.889 0.889 -1.544", "O 0.889 -0.889 1.544", "O 0.889 -0.889 -1.544", "Ge 0.000 0.000 -2.916", "Ge 0.000 0.000 2.916", "O -3.048 1.340 0.000", "O -1.340 3.048 0.000", "O 1.340 -3.048 0.000", "O 3.048 -1.340 0.000", "Ge -2.216 2.216 1.449", "Ge -2.216 2.216 -1.449", "Ge 2.216 -2.216 1.449", "Ge 2.216 -2.216 -1.449", "O 1.358 1.358 -2.873", "O -1.358 -1.358 2.873", "O -1.358 -1.358 -2.873", "O 1.358 1.358 2.873", "Ge 2.230 2.230 1.447", "Ge -2.230 -2.230 1.447", "Ge -2.230 -2.230 -1.447", "Ge 2.230 2.230 -1.447", "O -0.860 -3.557 1.434", "O 0.860 3.557 1.434", "O 3.557 0.860 1.434", "O 0.860 3.557 -1.434", "O 3.557 0.860 -1.434", "O -3.557 -0.860 1.434", "O -3.557 -0.860 -1.434", "O -0.860 -3.557 -1.434"]}, "lattice_strain": {"method": "r²SCAN in VASP 6.6.1 (our patched build): the doped cell's stress, less the undoped cell's and corrected for the plane waves' cutoff and the forces left on its atoms, over the host's stiffness. This is the strain that would free the cell, to first order, averaged over the dopant's orientations. It includes the free carriers' own effect. The bands below are at the undoped lattice, and the gap's further change is the undoped host's under this strain, in r²SCAN.", "known_error": "Against measured lattices, for 17 dopants in Si, Ge, diamond, GaAs, GaSb and two oxides, the median error in the strain over the dopants' density was 0.25 Å³, or 9%, with every sign right, which passed our check. In those oxides, Nb's in SrTiO₃ was 1% too large, and Sn's in In₂O₃ 37% too small. It has no layered host.", "mean_linear_strain_percent": 0.343, "by_axis_percent": {"across c": 0.255, "along c": 0.519}, "linear_strain_over_the_dopants'_density_ang3": 2.3, "gap's_further_change_eV": -0.154}, "bands": {"method": "Each method is a self-consistent run in VASP 6.6.1 (our patched build) on the structure above, with a Gaussian smearing of 0.08 eV and no spin–orbit coupling. Our own script unfolds its orbitals by projecting them on the host's Bloch states. A doped cell's band edge is where most of the weight of the host's edge state has gone, so the dopant's own states may lie in the gap beyond it. Where the dopant splits degenerate states, an edge or valley is the mean of those that fold onto one k-point of the cell. Changes are from the same cell with no dopant, and an edge's own shift is against the mean potential at the cores of the host's atoms beyond the dopant's neighbours. A share on an atom is that of the weight within all the atoms' spheres. Carriers count as free where over half of their orbital (or 35%, if that gives a whole number of them) lies on the host's few states nearest the edge, or nearly all on its nearest dozen, and the edge itself holds some. Two filled orbitals that share one such state evenly count as one. The plane waves reach 430 eV, with the PAW files Ge_d_GW, Mo_sv and O_GW. The array folds host states near the conduction edge onto each other, and the dopant's self-consistent potential mixes them. The scattering potential is the root-mean-square matrix element between those that first become nearly level, about 1.54 eV from the edge and 0.73 Å⁻¹ apart, times the cell's volume. Where a second band is nearly level at the same wavevector, the mean includes the element with it too, which may be zero by symmetry. In the Born approximation the rate of scattering between them goes as its square. It isn't a mobility, and says nothing of scattering between other states. It's left out where the dopant mixes them strongly with further levels. Levels are from the doped cell's valence edge, and their ranges are over the k-points that were run. The dopant's own are the states with over a quarter of their weight on it, within the energies that were looked at.", "known_error": "Which of a dopant's carriers are bound, and its own levels, weren't checked against measurements, and one dopant in a cell can't be a mixture of charge states. Mo on 6.25% of In₂O₃'s In sites has no free electrons here in HSE06, though measured Mo-doped films have 2 to 5×10²⁰ cm⁻³. In our tests on F in ZnO and Al in Si, a cutoff of 620 eV with finer grids moved the meta-GGAs' change of gap, Fermi level and mass by at most 1%. For Al in 54 atoms of Si, a finer k-mesh moved HSE06's by 3%, 1% and under 1%. The array's shape matters. For 147 dopants in two shapes of cell, scaled to one concentration, r²SCAN's change of gap differed by a median of 0.012 eV (28% of it), and for one in ten by over 0.04 eV, or more than its own size. ", "HSE06, a screened hybrid": {"k_mesh": "2×2×2, shifted off Γ", "spin": "It was started with a moment, and the array's moments are all parallel. An edge's level is the two spins' mean.", "outcome": "It gives no free carriers.", "moment_bohr_magnetons": {"cell": 2.0, "in_the_dopant's_sphere": 1.68, "in_its_neighbours'": 0.04}, "undoped_gap_eV": 3.72, "gap_change_eV": 0.209, "conduction_edge": {"shift_eV": 0.195, "weight_kept_percent": 94, "on_the_dopant_percent": 0.6, "minority_spin_over_majority_eV": 0.015}, "valence_edge": {"shift_eV": -0.014, "weight_kept_percent": 99, "on_the_dopant_percent": 0.1, "minority_spin_over_majority_eV": 0.013}, "gap_between_the_cell's_filled_and_empty_bands_at_the_k_points_run_eV": 1.939, "conduction_band_at_the_level_that_one_electron_for_each_dopant_would_reach": {"slope_over_the_undoped_band's": 0.92, "with_only_the_seven_nearest_put_down_to_the_array": 0.91, "with_the_array's_own_slowing": 0.89, "weight_kept_percent": 90, "on_the_dopant_percent": 3.4, "mostly_in_its_shell": "d", "on_the_replaced_atom_when_undoped_percent": 2.4}, "scattering_potential_for_electrons_eV_ang3": 40.0, "impurity_bands_in_the_gap": [{"spin": "majority", "mean_eV": 0.97, "range_eV": [0.96, 0.98], "filled_percent": 100, "on_the_dopant_percent": 78, "on_its_neighbours_percent": 8, "can_hold_electrons": 1}, {"spin": "majority", "mean_eV": 1.96, "range_eV": [1.93, 1.98], "filled_percent": 100, "on_the_dopant_percent": 68, "on_its_neighbours_percent": 23, "can_hold_electrons": 1}], "dopant's_own_levels": [{"shell": "d", "lies": "in the gap", "spin": "majority", "mean_eV": 0.97, "range_eV": [0.97, 0.97], "filled_percent": 100, "on_the_dopant_percent": 78}, {"shell": "d", "lies": "in the gap", "spin": "majority", "mean_eV": 1.96, "range_eV": [1.93, 1.98], "filled_percent": 100, "on_the_dopant_percent": 68}, {"shell": "d", "lies": "in the conduction band", "spin": "majority", "mean_eV": 4.13, "range_eV": [4.11, 4.16], "filled_percent": 0, "on_the_dopant_percent": 79}, {"shell": "d", "lies": "in the conduction band", "spin": "minority", "mean_eV": 4.89, "range_eV": [4.77, 5.04], "filled_percent": 0, "on_the_dopant_percent": 77}, {"shell": "d", "lies": "in the conduction band", "spin": "minority", "mean_eV": 5.42, "range_eV": [5.35, 5.5], "filled_percent": 0, "on_the_dopant_percent": 71}], "energies_looked_at_eV": [-1.2, 7.4], "notes": ["The cell's own gap is narrower than that between these edges, since other states lie between them."]}, "r²SCAN, a meta-GGA": {"k_mesh": "4×4×4, shifted off Γ", "spin": "It was started with a moment, and the array's moments are all parallel. An edge's level is the two spins' mean.", "outcome": "It gives no free carriers.", "moment_bohr_magnetons": {"cell": 2.0, "in_the_dopant's_sphere": 1.65, "in_its_neighbours'": 0.05}, "undoped_gap_eV": 2.453, "gap_change_eV": 0.215, "conduction_edge": {"shift_eV": 0.194, "weight_kept_percent": 94, "on_the_dopant_percent": 0.6, "minority_spin_over_majority_eV": 0.016}, "valence_edge": {"shift_eV": -0.021, "weight_kept_percent": 99, "on_the_dopant_percent": 0.1, "minority_spin_over_majority_eV": 0.01}, "gap_between_the_cell's_filled_and_empty_bands_at_the_k_points_run_eV": 0.619, "conduction_band_at_the_level_that_one_electron_for_each_dopant_would_reach": {"slope_over_the_undoped_band's": 0.93, "with_only_the_seven_nearest_put_down_to_the_array": 0.92, "with_the_array's_own_slowing": 0.89, "weight_kept_percent": 91, "on_the_dopant_percent": 2.9, "mostly_in_its_shell": "d", "on_the_replaced_atom_when_undoped_percent": 2.3}, "scattering_potential_for_electrons_eV_ang3": 39.0, "impurity_bands_in_the_gap": [{"spin": "majority", "mean_eV": 0.99, "range_eV": [0.98, 1.0], "filled_percent": 100, "on_the_dopant_percent": 79, "on_its_neighbours_percent": 7, "can_hold_electrons": 1}, {"spin": "majority", "mean_eV": 2.01, "range_eV": [1.98, 2.04], "filled_percent": 100, "on_the_dopant_percent": 69, "on_its_neighbours_percent": 21, "can_hold_electrons": 1}], "dopant's_own_levels": [{"shell": "d", "lies": "in the gap", "spin": "majority", "mean_eV": 0.99, "range_eV": [0.98, 1.0], "filled_percent": 100, "on_the_dopant_percent": 79}, {"shell": "d", "lies": "in the gap", "spin": "majority", "mean_eV": 2.01, "range_eV": [1.98, 2.04], "filled_percent": 100, "on_the_dopant_percent": 69}, {"shell": "d", "lies": "in the conduction band", "spin": "majority", "mean_eV": 2.78, "range_eV": [2.76, 2.8], "filled_percent": 0, "on_the_dopant_percent": 76}, {"shell": "d", "lies": "in the conduction band", "spin": "minority", "mean_eV": 3.58, "range_eV": [3.46, 3.7], "filled_percent": 0, "on_the_dopant_percent": 78}, {"shell": "d", "lies": "in the conduction band", "spin": "minority", "mean_eV": 4.16, "range_eV": [4.08, 4.33], "filled_percent": 0, "on_the_dopant_percent": 66}], "energies_looked_at_eV": [-1.2, 6.2], "notes": ["The cell's own gap is narrower than that between these edges, since other states lie between them."]}, "TASK, a meta-GGA made for band gaps": {"k_mesh": "4×4×4, shifted off Γ", "spin": "It was started with a moment, and the array's moments are all parallel. An edge's level is the two spins' mean.", "outcome": "It gives no free carriers.", "moment_bohr_magnetons": {"cell": 2.0, "in_the_dopant's_sphere": 1.78, "in_its_neighbours'": -0.07}, "undoped_gap_eV": 3.386, "gap_change_eV": 0.209, "conduction_edge": {"shift_eV": 0.184, "weight_kept_percent": 94, "on_the_dopant_percent": 0.6, "minority_spin_over_majority_eV": 0.024}, "valence_edge": {"shift_eV": -0.024, "weight_kept_percent": 99, "on_the_dopant_percent": 0.1, "minority_spin_over_majority_eV": 0.003}, "gap_between_the_cell's_filled_and_empty_bands_at_the_k_points_run_eV": 0.529, "scattering_potential_for_electrons_eV_ang3": 41.0, "impurity_bands_in_the_gap": [{"spin": "majority", "mean_eV": 1.23, "range_eV": [1.22, 1.23], "filled_percent": 100, "on_the_dopant_percent": 80, "on_its_neighbours_percent": 7, "can_hold_electrons": 1}, {"spin": "majority", "mean_eV": 2.26, "range_eV": [2.24, 2.29], "filled_percent": 100, "on_the_dopant_percent": 70, "on_its_neighbours_percent": 21, "can_hold_electrons": 1}, {"spin": "majority", "mean_eV": 2.84, "range_eV": [2.82, 2.86], "filled_percent": 0, "on_the_dopant_percent": 76, "on_its_neighbours_percent": 20, "can_hold_electrons": 1}], "dopant's_own_levels": [{"shell": "d", "lies": "in the gap", "spin": "majority", "mean_eV": 1.23, "range_eV": [1.22, 1.23], "filled_percent": 100, "on_the_dopant_percent": 80}, {"shell": "d", "lies": "in the gap", "spin": "majority", "mean_eV": 2.26, "range_eV": [2.24, 2.29], "filled_percent": 100, "on_the_dopant_percent": 70}, {"shell": "d", "lies": "in the gap", "spin": "majority", "mean_eV": 2.84, "range_eV": [2.82, 2.86], "filled_percent": 0, "on_the_dopant_percent": 76}, {"shell": "d", "lies": "in the conduction band", "spin": "minority", "mean_eV": 4.3, "range_eV": [4.18, 4.42], "filled_percent": 0, "on_the_dopant_percent": 81}, {"shell": "d", "lies": "in the conduction band", "spin": "minority", "mean_eV": 4.74, "range_eV": [4.68, 4.81], "filled_percent": 0, "on_the_dopant_percent": 73}], "energies_looked_at_eV": [-1.2, 7.1], "notes": ["The cell's own gap is narrower than that between these edges, since other states lie between them."]}, "LAK, a meta-GGA made for gaps and bonding": {"k_mesh": "4×4×4, shifted off Γ", "spin": "It was started with a moment, and the array's moments are all parallel. An edge's level is the two spins' mean.", "outcome": "It gives no free carriers.", "moment_bohr_magnetons": {"cell": 2.0, "in_the_dopant's_sphere": 1.69, "in_its_neighbours'": 0.05}, "undoped_gap_eV": 2.87, "gap_change_eV": 0.216, "conduction_edge": {"shift_eV": 0.196, "weight_kept_percent": 94, "on_the_dopant_percent": 0.6, "minority_spin_over_majority_eV": 0.015}, "valence_edge": {"shift_eV": -0.02, "weight_kept_percent": 99, "on_the_dopant_percent": 0.1, "minority_spin_over_majority_eV": 0.009}, "gap_between_the_cell's_filled_and_empty_bands_at_the_k_points_run_eV": 0.853, "conduction_band_at_the_level_that_one_electron_for_each_dopant_would_reach": {"slope_over_the_undoped_band's": 0.9, "with_only_the_seven_nearest_put_down_to_the_array": 0.88, "with_the_array's_own_slowing": 0.86, "weight_kept_percent": 84, "on_the_dopant_percent": 5.8, "mostly_in_its_shell": "d", "on_the_replaced_atom_when_undoped_percent": 2.4}, "scattering_potential_for_electrons_eV_ang3": 38.0, "impurity_bands_in_the_gap": [{"spin": "majority", "mean_eV": 0.91, "range_eV": [0.9, 0.92], "filled_percent": 100, "on_the_dopant_percent": 79, "on_its_neighbours_percent": 7, "can_hold_electrons": 1}, {"spin": "majority", "mean_eV": 1.93, "range_eV": [1.91, 1.96], "filled_percent": 100, "on_the_dopant_percent": 70, "on_its_neighbours_percent": 22, "can_hold_electrons": 1}, {"spin": "majority", "mean_eV": 2.83, "range_eV": [2.81, 2.85], "filled_percent": 0, "on_the_dopant_percent": 77, "on_its_neighbours_percent": 19, "can_hold_electrons": 1}], "dopant's_own_levels": [{"shell": "d", "lies": "in the gap", "spin": "majority", "mean_eV": 0.91, "range_eV": [0.9, 0.92], "filled_percent": 100, "on_the_dopant_percent": 79}, {"shell": "d", "lies": "in the gap", "spin": "majority", "mean_eV": 1.93, "range_eV": [1.91, 1.96], "filled_percent": 100, "on_the_dopant_percent": 70}, {"shell": "d", "lies": "in the gap", "spin": "majority", "mean_eV": 2.83, "range_eV": [2.81, 2.85], "filled_percent": 0, "on_the_dopant_percent": 77}, {"shell": "d", "lies": "in the conduction band", "spin": "minority", "mean_eV": 3.84, "range_eV": [3.73, 3.93], "filled_percent": 0, "on_the_dopant_percent": 79}, {"shell": "d", "lies": "in the conduction band", "spin": "minority", "mean_eV": 4.43, "range_eV": [4.31, 4.56], "filled_percent": 0, "on_the_dopant_percent": 70}], "energies_looked_at_eV": [-1.2, 6.6], "notes": ["The cell's own gap is narrower than that between these edges, since other states lie between them."]}, "agreement": "The methods agree on the number of free carriers. At the undoped lattice the gap widens in HSE06, r²SCAN, TASK and LAK."}, "run_times": ["PBEsol relaxation of a doped cell in VASP, 12 runs (48 to 72 atoms): 290 to 1,901 s each on 8 vCPUs (AMD EPYC, Intel Xeon).", "r²SCAN relaxation of a doped cell in VASP, 9 runs (48 to 72 atoms): 764 to 4,969 s each on 32 vCPUs (AMD EPYC, Intel Xeon).", "r²SCAN stress of the doped cell in VASP (72 atoms): 1,345 s on 32 vCPUs (AMD EPYC).", "r²SCAN stress of the undoped cell in VASP (72 atoms): 632 s on 32 vCPUs (Intel Xeon).", "r²SCAN bands of the doped cell in VASP (72 atoms): 1,103 s on 32 vCPUs (Intel Xeon).", "r²SCAN bands of the undoped cell in VASP (72 atoms): 678 s on 32 vCPUs (AMD EPYC).", "TASK bands of the doped cell in VASP (72 atoms): 1,156 s on 32 vCPUs (AMD EPYC).", "TASK bands of the undoped cell in VASP (72 atoms): 548 s on 32 vCPUs (AMD EPYC).", "LAK bands of the doped cell in VASP (72 atoms): 1,367 s on 32 vCPUs (AMD EPYC).", "LAK bands of the undoped cell in VASP (72 atoms): 404 s on 32 vCPUs (AMD EPYC).", "HSE06 bands of the doped cell in VASP (72 atoms): 11,739 s on 32 vCPUs (AMD EPYC).", "HSE06 bands of the undoped cell in VASP (72 atoms): 4,300 s on 32 vCPUs (Intel Xeon)."]}